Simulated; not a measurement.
{"formula": "BiAuS2", "space_group": "P1", "property": "band gap", "method": {"name": "HSE06, without phonons or spin–orbit coupling, but for the values that name the coupling", "program": "dft", "known_error": "In our tests on 56 compounds of Tl, Pb or Bi, HSE06 without spin–orbit coupling missed the measured gap by 0.5 eV on average, and was usually too wide."}, "notes": ["HSE06's band edges were sought on its k-mesh, at points where the ground state's bands lie at or near their edges, and where its own levels pointed to a narrower gap. So a place that symmetry doesn't fix is usually taken from those bands, and is only rough.", "The change that spin–orbit coupling makes to the gap is from HSE06 made self-consistent with it.", "In our tests on 16 gaps under 4 eV, HSE06 with the coupling was 0.2 eV narrower than measured on average, and it can be 1 eV narrower in an ionic crystal.", "Coordinates of k are in the reciprocal axes of the conventional cell."], "caution": "The crystal's structure or ground state is in some doubt; see the notes after the results.", "values": {"band_gap_eV": 1.44, "gap_type": "indirect", "valence_top_at": "zone-boundary point k = (0, 0.5, 0)", "conduction_bottom_at": "near k = (0, 0.06, −0.41)", "least_direct_gap_eV": 1.92, "least_direct_gap_at": "near k = (0, −0.29, 0.27)", "band_gap_with_spin_orbit_eV": 0.93, "least_direct_gap_with_spin_orbit_eV": 1.33}, "structure": {"cell": {"a": 3.979, "b": 7.441, "c": 8.081, "alpha": 68.13, "beta": 76.21, "gamma": 81.8}, "sites": [["Bi", "1a", 0, 0, 0], ["Bi", "1a", 0.1953, 0.2134, 0.5029], ["Au", "1a", 0.355, 0.5788, 0.7405], ["Au", "1a", 0.6776, 0.5006, 0.1768], ["S", "1a", 0.0301, 0.8614, 0.727], ["S", "1a", 0.464, 0.7897, 0.208], ["S", "1a", 0.5652, 0.2731, 0.7488], ["S", "1a", 0.8242, 0.1712, 0.2737]], "relaxed_in": "r²SCAN+rVV10", "starting_structure": "a calculated one from the Alexandria database"}, "ground_state": {"method": "r²SCAN+rVV10", "program": "dft", "energy_above_hull_meV_per_atom": 118, "band_gap_eV": 1.08, "band_gap_with_spin_orbit_eV": 0.61, "magnetic_order": "none"}, "notes_on_the_results": {"notes": ["The remaining notes are on the crystal's structure and ground state.", "Another structure of this formula, one built by analogy with a form of AgBiS₂, in space group P3_221, lies 63 meV per atom below the crystal."]}, "run_times": {"this_property": ["HSE06 single point with band energies, 2 runs (8 atoms): 16 s (20 k-points, bands at 4 k-points) and 42 s (72 k-points, bands at 9 k-points) on 16 vCPUs (Intel Xeon).", "HSE06+SOC single point with band energies (8 atoms, 20 k-points, bands at 4 k-points): 3.7 min on 16 vCPUs (Intel Xeon).", "Together these used 75 vCPU-minutes."]}}